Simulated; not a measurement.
{"series": "The ions of MH3Me, in the gas", "what_changes": "the central atom, M", "about": "These values are gathered from the members' own records, and the series may have further members that aren't given here. A pair of members is compared in the methods that have both. The methods disagree on it if two put it in opposite orders, each by more than any stated margin, and it's otherwise too close to tell if one is within that margin. Signs are counted likewise. A percentage is null where the mean size is within the margin. Agreement between methods doesn't show that they're right.", "quantities": [{"quantity": "the vertical ionisation energy, in eV", "methods_and_checks": ["Single points in PySCF, in a triple-zeta basis with diffuse functions (quadruple zeta for CCSD(T)), on ωB97X-D3(BJ) structures, with a shared spin–orbit shift and, unless the value is vertical, zero-point energy. A member may never have been made. The check that follows covers only the members that are marked as within it. On 58 measured vertical ionisation energies of main-group molecules (all closed-shell, and mostly halides, hydrides and organics), ωB97M-V is off by a mean of 0.14 eV (1.3%), which passes the limit of 3% that was set beforehand, as do its trends."], "members": [{"member": "SiH3Me", "ωB97M-V": 11.69, "PBE0-D3(BJ)": 11.53, "r²SCAN-D4": 11.45, "B2GP-PLYP-D3(BJ)": 11.65, "CCSD(T)": 11.76}, {"member": "GeH3Me", "ωB97M-V": 11.25, "PBE0-D3(BJ)": 11.14, "r²SCAN-D4": 11.06, "B2GP-PLYP-D3(BJ)": 11.24, "CCSD(T)": 11.33}, {"member": "SnH3Me", "ωB97M-V": 10.63, "PBE0-D3(BJ)": 10.5, "r²SCAN-D4": 10.41, "B2GP-PLYP-D3(BJ)": 10.58, "CCSD(T)": 10.66}], "agreement": {"margin": 0.05, "all methods": {"on_each_member's_sign": {"agree": 3, "disagree": 0}, "on_each_pair's_order": {"agree": 3, "disagree": 0}}, "PBE0-D3(BJ) against ωB97M-V": {"on_each_member's_sign": {"agree": 3, "disagree": 0}, "on_each_pair's_order": {"agree": 3, "disagree": 0}, "mean_difference": -0.133, "mean_absolute_difference_as_percent_of_the_mean_size": 1.2, "mean_absolute_difference_in_changes_between_members_as_percent_of_their_mean_size": 4.7}, "r²SCAN-D4 against ωB97M-V": {"on_each_member's_sign": {"agree": 3, "disagree": 0}, "on_each_pair's_order": {"agree": 3, "disagree": 0}, "mean_difference": -0.217, "mean_absolute_difference_as_percent_of_the_mean_size": 1.9, "mean_absolute_difference_in_changes_between_members_as_percent_of_their_mean_size": 4.7}, "B2GP-PLYP-D3(BJ) against ωB97M-V": {"on_each_member's_sign": {"agree": 3, "disagree": 0}, "on_each_pair's_order": {"agree": 3, "disagree": 0}, "mean_difference": -0.0333, "mean_absolute_difference_as_percent_of_the_mean_size": 0.3, "mean_absolute_difference_in_changes_between_members_as_percent_of_their_mean_size": 3.8}, "CCSD(T) against ωB97M-V": {"on_each_member's_sign": {"agree": 3, "disagree": 0}, "on_each_pair's_order": {"agree": 3, "disagree": 0}, "mean_difference": 0.06, "mean_absolute_difference_as_percent_of_the_mean_size": 0.5, "mean_absolute_difference_in_changes_between_members_as_percent_of_their_mean_size": 4.7}}}, {"quantity": "the adiabatic ionisation energy, in eV", "methods_and_checks": ["Single points in PySCF, in a triple-zeta basis with diffuse functions (quadruple zeta for CCSD(T)), on ωB97X-D3(BJ) structures, with a shared spin–orbit shift and, unless the value is vertical, zero-point energy. A member may never have been made. Each ion has the lowest form that any start reached. Other isomers weren't searched for, and may lie lower. The check that follows covers only the members that are marked as within it. On 34 measured adiabatic ionisation energies of main-group molecules (mostly small hydrides, halides and alkyls, and none of Ga, In, Sn or Zn), ωB97M-V is off by a mean of 0.16 eV (1.6%), which passes the limit of 3% that was set beforehand, as do its trends."], "members": [{"member": "SiH3Me", "ωB97M-V": 10.42, "PBE0-D3(BJ)": 10.33, "r²SCAN-D4": 10.27, "B2GP-PLYP-D3(BJ)": 10.35, "CCSD(T)": 10.47}, {"member": "GeH3Me", "note": "GeH3Me⁺ has 2 stretched or broken Ge–H bonds (2.13, 2.18 Å) and 1 new H–H contact at a bonding distance (0.77 Å). Without the long bonds, its pieces are CH4Ge (Hirshfeld charge +0.80) and H2 (Hirshfeld charge +0.20). So this value isn't comparable with an intact ion's.", "ωB97M-V": 9.62, "PBE0-D3(BJ)": 9.62, "r²SCAN-D4": 9.63, "B2GP-PLYP-D3(BJ)": 9.66, "CCSD(T)": 9.83}, {"member": "SnH3Me", "ωB97M-V": 9.48, "PBE0-D3(BJ)": 9.41, "r²SCAN-D4": 9.32, "B2GP-PLYP-D3(BJ)": 9.44, "CCSD(T)": 9.56}], "agreement": {"margin": 0.05, "all methods": {"on_each_member's_sign": {"agree": 3, "disagree": 0}, "on_each_pair's_order": {"agree": 3, "disagree": 0}}, "PBE0-D3(BJ) against ωB97M-V": {"on_each_member's_sign": {"agree": 3, "disagree": 0}, "on_each_pair's_order": {"agree": 3, "disagree": 0}, "mean_difference": -0.0533, "mean_absolute_difference_as_percent_of_the_mean_size": 0.5, "mean_absolute_difference_in_changes_between_members_as_percent_of_their_mean_size": 9.6}, "r²SCAN-D4 against ωB97M-V": {"on_each_member's_sign": {"agree": 3, "disagree": 0}, "on_each_pair's_order": {"agree": 3, "disagree": 0}, "mean_difference": -0.1, "mean_absolute_difference_as_percent_of_the_mean_size": 1.1, "mean_absolute_difference_in_changes_between_members_as_percent_of_their_mean_size": 18.1}, "B2GP-PLYP-D3(BJ) against ωB97M-V": {"on_each_member's_sign": {"agree": 3, "disagree": 0}, "on_each_pair's_order": {"agree": 3, "disagree": 0}, "mean_difference": -0.0233, "mean_absolute_difference_as_percent_of_the_mean_size": 0.5, "mean_absolute_difference_in_changes_between_members_as_percent_of_their_mean_size": 11.7}, "CCSD(T) against ωB97M-V": {"on_each_member's_sign": {"agree": 3, "disagree": 0}, "on_each_pair's_order": {"agree": 3, "disagree": 0}, "mean_difference": 0.113, "mean_absolute_difference_as_percent_of_the_mean_size": 1.2, "mean_absolute_difference_in_changes_between_members_as_percent_of_their_mean_size": 17.0}}}, {"quantity": "the peak of the total cross section for ionisation by electrons, in Å²", "methods_and_checks": ["The binary-encounter-Bethe (BEB) model, on PySCF's Hartree–Fock orbitals with its threshold moved to DFT's ionisation energy, or on G₀W₀'s levels from ωB97X-D3(BJ). Both have core potentials beyond Ne. On 13 measured peak cross sections of main-group molecules (etchants, CO2 and halides of Si, Ga, Ge and Sn), BEB on Hartree–Fock's levels is off by a mean of 1.54 Å² (20.6%), and it misses the limits that were set beforehand (20% in values, 50% in their differences, and 85% of those with the right sign). On those 13, BEB on G₀W₀'s levels is off by 22.7%, and misses the limits too. On 7 more (alcohols, oxides of nitrogen and C2H2), which are too few to judge, the two are off by 12.5% and 20.6%, or 16.1% and 19.5% with a rough value for SiMe4."], "members": [{"member": "SiH3Me", "BEB on Hartree–Fock's levels": 7.31, "BEB on G₀W₀'s levels": 7.76}, {"member": "GeH3Me", "BEB on Hartree–Fock's levels": 7.57, "BEB on G₀W₀'s levels": 8.04}, {"member": "SnH3Me", "BEB on Hartree–Fock's levels": 8.21, "BEB on G₀W₀'s levels": 8.69}], "agreement": {"BEB on G₀W₀'s levels against BEB on Hartree–Fock's levels": {"on_each_member's_sign": {"agree": 3, "disagree": 0}, "on_each_pair's_order": {"agree": 3, "disagree": 0}, "mean_difference": 0.467, "mean_absolute_difference_as_percent_of_the_mean_size": 6.1, "mean_absolute_difference_in_changes_between_members_as_percent_of_their_mean_size": 3.3}}}, {"quantity": "the mean static electronic polarisability, in Å³", "methods_and_checks": ["ωB97M-V without its VV10 term, in PySCF, with all electrons in x2c-TZVPPall and diffuse functions. The polarisability is the electronic part alone, from the dipole in small static fields. The check that follows covers only the members that are marked as within it. On 16 measured polarisabilities (of hydrides, halides, three metallocenes and OsO4), ωB97M-V is off by a mean of 0.31 Å³ (3.6%), which passes the limit of 6% that was set beforehand, as do its trends."], "members": [{"member": "SiH3Me", "ωB97M-V": 6.38}, {"member": "GeH3Me", "ωB97M-V": 7.01}, {"member": "SnH3Me", "ωB97M-V": 8.34}]}]}